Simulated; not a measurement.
{"formula": "UNpSbN2", "space_group": "I4mm", "property": "band gap", "method": {"name": "HSE06, without phonons or spin–orbit coupling", "program": "dft", "known_error": "In our tests HSE06 left no gap in two magnets that are measured to have one of about 1 eV or more."}, "notes": ["The calculation keeps the crystal's symmetry, so it could miss a gap that needs orbitals or charges to order, or atoms to pair.", "The remaining notes are on the crystal's structure and ground state.", "A partly filled 5f shell has several states in r²SCAN, and a calculation can end in one that is up to 0.1 eV per atom above the lowest, with another gap and another ranking of the magnetic orders. In our tests, r²SCAN's volumes for metals with moments on uranium, plutonium or americium ran from 6% too small to 15% too large. In our tests against measurement, r²SCAN bound U₂N₃ too strongly, by 0.12 to 0.15 eV per atom, though it had UN's formation energy right.", "The ground state's moments on uranium and neptunium are the spins alone, without the orbital moments that spin–orbit coupling brings. The real moments on uranium and neptunium, and their order, may be quite different, and in many such metals they vanish.", "DFT can miss strong correlation in the 5f bands of uranium and neptunium, so the real states at the Fermi level may be quite different.", "r²SCAN can give a metal moments that are too large, or that the real one lacks, and can choose the wrong order."], "caution": "Some of these results are doubtful; see the notes after them.", "structure": {"cell": {"a": 3.888, "c": 12.604}, "sites": [["U", "2a", 0, 0, 0], ["Np", "2a", 0, 0, 0.318], ["Sb", "2a", 0, 0, 0.6627], ["N", "4b", 0, 0.5, 0.417]], "relaxed_in": "r²SCAN", "starting_structure": "a calculated one from the Alexandria database"}, "values": {"band_gap_eV": 0.0}, "ground_state": {"method": "r²SCAN", "program": "dft", "energy_above_hull_meV_per_atom": 0, "band_gap_eV": 0.0, "band_gap_with_spin_orbit_eV": 0.0, "magnetic_order": "antiferromagnetic", "kind_of_order_is_decided_in_this_method": false}, "notes_on_the_results": {"notes": ["The valence and conduction bands overlap, by at least 0.26 eV.", "HSE06's state is the lower of two that were found with the d or f orbitals filled differently, by 28 meV per atom.", "The remaining notes are on the crystal's structure and ground state.", "The magnetic order is undecided, since the states that were compared may fill their orbitals differently.", "A distortion to a lower symmetry strains the crystal by up to 0.3%, which is averaged out in the structure that is given.", "The ground state's bands, in r²SCAN, touch or overlap only slightly, and that functional can close a real gap.", "Spin–orbit coupling takes the ground state's density of states at the Fermi level from 0.10 to 0.28 per eV per atom."]}, "run_times": {"this_property": ["HSE06 single point with band energies (10 atoms, 147 k-points, bands at 10 k-points, spin-polarised): 23 min on 16 vCPUs (Intel Xeon).", "HSE06 single point with band energies (10 atoms, 147 k-points, bands at 10 k-points, spin-polarised): 39 min on 32 vCPUs (Intel Xeon).", "PBEsol+U single point, 4 runs (10 atoms, 16 k-points, spin-polarised): 22 to 55 s each on 4 vCPUs (Intel Xeon), summing to 2.4 min.", "PBEsol+U search for the lowest filling of the orbitals (10 atoms, 16 k-points, spin-polarised, light settings): 6.1 min on 4 vCPUs (Intel Xeon).", "HSE06 single point with band energies, with its SCF unconverged, 4 runs (10 atoms, 147 k-points, bands at 10 k-points, spin-polarised): 57 s to 3.7 min each on 32 vCPUs, summing to 9.3 min.", "Together these used 33 vCPU-hours."]}}